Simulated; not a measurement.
{"formula": "Na3PaF8", "space_group": "I4/mmm", "property": "effective masses", "method": {"name": "r²SCAN without spin–orbit coupling or phonons, as the bare bands' conductivity masses, averaged over each edge's carriers at 300 K", "program": "The DFT code and BoltzTraP2 26.3.1"}, "notes": ["A carrier's mass is the harmonic mean over directions.", "The distance to the next band is the least at one k-point, among the states within 0.1 eV of the edge.", "Values are capped at 50 mₑ. A heavier mass is only rough, and the interpolation's noise can make it far too light.", "In reality an actinide's 5f bands are much changed by spin–orbit coupling and by correlation, which are left out, so the figures for any edge that is made of them are only a rough guide.", "Coordinates of k are in the reciprocal axes of the conventional cell.", "The remaining notes are on the crystal's structure and ground state.", "Few compounds of Pa have been made, so a missing competing phase is likelier than usual.", "Where empty 5f levels set the gap, that in r²SCAN can be far narrower than a hybrid functional's, and we haven't tested it against measurement.", "With spin–orbit coupling a gap in r²SCAN is usually too narrow, so it needn't be nearer the real one than the gap without."], "caution": "Some of these results are doubtful; see the notes after them.", "structure": {"cell": {"a": 5.423, "c": 10.817}, "sites": [["Na", "2a", 0, 0, 0], ["Na", "4d", 0, 0.5, 0.25], ["Pa", "2b", 0, 0, 0.5], ["F", "16m", 0.2351, 0.2351, 0.3822]], "relaxed_in": "r²SCAN", "starting_structure": "a measured one from the Crystallography Open Database"}, "values": {"electron_mass_mₑ": "over 50", "electron_masses_by_direction_mₑ": {"in the ab plane": "over 50", "along c": "over 50"}, "electron_density_of_states_mass_mₑ": 50, "effective_density_of_conduction_states_at_300_K_per_cm3": 8.8e+21, "conduction_bottom_at": "Γ", "distance_to_the_next_conduction_band_eV": 0.0, "hole_mass_mₑ": 3.9, "hole_masses_by_direction_mₑ": {"in the ab plane": 3.0, "along c": 9.3}, "hole_density_of_states_mass_mₑ": 5.1, "effective_density_of_valence_states_at_300_K_per_cm3": 2.9e+20, "valence_top_at": "zone-boundary point k = (0, 0, 1)", "distance_to_the_next_valence_band_eV": 0.01}, "ground_state": {"method": "r²SCAN", "program": "dft", "energy_above_hull_meV_per_atom": 0, "magnetic_order": "none"}, "notes_on_the_results": {"notes": ["Electrons, whose edge lies at Γ: 56 mₑ in the ab plane and 160 along c, with a harmonic mean of 72. Their density-of-states mass, with all bands and valleys, is 49.9 mₑ. At the edge's own wavevector, the next band lies 0.05 eV higher. Among the states within 0.1 eV of the edge, that vertical distance falls to zero.", "With spin–orbit coupling the conduction bottom is at the zone-boundary point k = (0.5, 0, 0.5), so the electrons' masses may differ from these."], "on_the_method": {"known_error": "We have no test on bands as narrow as its electrons' and holes', whose masses depend strongly on the functional, and whose real carriers often hop as small polarons."}}, "run_times": {"this_property": ["r²SCAN single point with band energies, 2 runs (12 atoms, 75 k-points): 5 s (bands at 11 k-points) and 7 s (bands at 46 k-points) on 4 vCPUs (AMD EPYC).", "r²SCAN single point with band energies, 3 runs (12 atoms, 75 k-points): from 6 s (bands at 168 k-points) to 8 s (bands at 320 k-points) on 16 vCPUs (AMD EPYC), summing to 22 s.", "BoltzTraP2, band interpolation and Boltzmann transport (12 atoms, 11 bands, 193 irreducible k-points): 9 s on 4 vCPUs (Intel Xeon).", "Together these used 7.3 vCPU-minutes."]}}